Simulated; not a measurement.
{"formula": "Th2Mn12P7", "space_group": "P-6", "property": "altermagnetism and spin splitting", "method": {"name": "r²SCAN", "program": "dft", "known_error": "Its classing of a given order agreed with a second analysis for all 137 antiferromagnets in our tests, so it is as sure as the calculated order and structure."}, "notes": ["The values leave out spin–orbit coupling.", "The remaining notes are on the crystal's structure and ground state.", "r²SCAN can give a metal moments that are too large, or that the real one lacks, and can choose the wrong order.", "r²SCAN's large moments on Mn made several metals' volumes over 5% too large in our tests."], "caution": "The crystal's structure or ground state is in some doubt; see the notes after the results.", "structure": {"cell": {"a": 9.726, "c": 3.732}, "sites": [["Th", "1a", 0, 0, 0], ["Th", "1d", "1/3", "2/3", 0.5], ["Mn", "3j", 0.0978, 0.3822, 0], ["Mn", "3j", 0.3926, 0.216, 0], ["Mn", "3k", 0.0486, 0.7623, 0.5], ["Mn", "3k", 0.5393, 0.1077, 0.5], ["P", "1e", "2/3", "1/3", 0], ["P", "3j", 0.0768, 0.6206, 0], ["P", "3k", 0.2548, 0.0442, 0.5]], "relaxed_in": "r²SCAN", "starting_structure": "a calculated one from the Materials Project"}, "values": {"is_altermagnet": false, "largest_spin_moment_within_a_sphere_μB": 3.77}, "ground_state": {"method": "r²SCAN", "program": "dft", "energy_above_hull_meV_per_atom": 7, "magnetic_order": "antiferromagnetic"}, "notes_on_the_results": {"notes": ["In the calculated order, spins are opposed in all of the Mn1–Mn2 pairs at 2.69 Å and in none of the Mn2–Mn3 pairs at 2.69 Å. An element's sites are numbered as they come in the structure. The real crystal's pattern can be another.", "It isn't an altermagnet, since a translation takes one spin's atoms to the other's, which makes the two spins' bands the same at every k-point. None of the orders that were searched is one.", "The remaining notes are on the crystal's structure and ground state.", "A non-collinear magnetic order, of which none was calculated, is likely to be lower.", "In its magnetic order, a distortion strains the crystal by up to 0.3% and shifts atoms by up to 0.05 Å, which is averaged out in the structure that is given."]}}